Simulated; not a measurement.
{"formula": "Cs3PO4", "space_group": "Pnma", "property": "electronic permittivity and Born charges", "method": {"name": "HSE06 perturbation theory, with the ions held, on the structure from r²SCAN", "program": "dft", "known_error": "In our tests of HSE06 on 19 crystals without moments, the electronic permittivity was typically 2% from the measured one, and at worst 35% too low."}, "notes": ["The indices and the reflectance, at normal incidence, hold well below the gap and above the vibrations, and the polarisability is by Clausius and Mossotti's relation. A single permittivity is a mean over directions, and the single index and the reflectance follow from the mean electronic permittivity. The principal indices are listed lowest first, and the birefringence is their spread.", "Tensors have x along a and y in the plane of a and b, and a Born tensor is that of the atom at its site's listed position, with a row for each direction of the field. An element's sites are numbered in the structure's order.", "The structure's stability wasn't tested in HSE06.", "The remaining notes are on the crystal's structure and ground state.", "The gap in r²SCAN is typically 20 to 30% too narrow, by our tests."], "structure": {"cell": {"a": 12.239, "b": 8.933, "c": 6.478}, "sites": [["Cs", "4c", 0.0762, 0.25, 0.1404], ["Cs", "8d", 0.1452, 0.0081, 0.6824], ["P", "4c", 0.3877, 0.25, 0.7737], ["O", "4c", 0.2781, 0.25, 0.8956], ["O", "4c", 0.4837, 0.25, 0.9319], ["O", "8d", 0.1053, 0.6069, 0.1382]], "relaxed_in": "r²SCAN", "starting_structure": "a calculated one from the Materials Project"}, "values": {"electronic_permittivity": 2.61, "refractive_index": 1.62, "principal_refractive_indices": [1.613, 1.616, 1.622], "birefringence": 0.009, "reflectance_below_the_gap": 0.056, "electronic_polarisability_Å3_per_formula_unit": 14.8, "electronic_permittivity_tensor": [[2.63, 0, 0], [0, 2.61, 0], [0, 0, 2.6]], "born_charges_e": [{"site": "Cs1", "mean": 1.39, "tensor": [[1.37, 0, -0.15], [0, 1.38, 0], [-0.1, 0, 1.42]]}, {"site": "Cs2", "mean": 1.35, "tensor": [[1.41, 0.02, 0.05], [0.03, 1.36, 0.19], [0.03, 0.21, 1.27]]}, {"site": "P", "mean": 3.16, "tensor": [[3.17, 0, -0.11], [0, 3.19, 0], [-0.03, 0, 3.13]]}, {"site": "O1", "mean": -1.86, "tensor": [[-2.4, 0, 0.5], [0, -1.53, 0], [0.46, 0, -1.65]]}, {"site": "O2", "mean": -1.84, "tensor": [[-2.07, 0, -0.53], [0, -1.49, 0], [-0.53, 0, -1.95]]}, {"site": "O3", "mean": -1.78, "tensor": [[-1.45, 0, -0.12], [0.03, -2.14, -0.56], [-0.09, -0.57, -1.74]]}]}, "ground_state": {"method": "r²SCAN", "program": "dft", "energy_above_hull_meV_per_atom": 0, "magnetic_order": "none"}, "run_times": {"this_property": ["HSE06 single point (32 atoms, 4 k-points): 19 s on 16 vCPUs (AMD EPYC).", "HSE06 DFPT permittivity and Born charges with their ground state (32 atoms, 4 k-points): 7.3 min on 32 vCPUs (AMD EPYC).", "Together these used 4.0 vCPU-hours."]}}